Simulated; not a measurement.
{"series": "A free film of polar orthorhombic (Pca2₁) Hf0.5Zr0.5O2 with (011) faces, 8 layers of cations thick, at its crystal's own lattice", "what_changes": "what cancels the polarisation's bound charge", "about": "These values are gathered from the members' own records, and the series may have further members that aren't given here. A pair of members is compared in the methods that have both. The methods disagree on it if two put it in opposite orders, each by more than any stated margin, and it's otherwise too close to tell if one is within that margin. Signs are counted likewise. A percentage is null where the mean size is within the margin. Agreement between methods doesn't show that they're right.", "quantities": [{"quantity": "the film's energy over the compound's usual crystal, in meV per cation", "methods_and_checks": [{"for": ["nothing"], "about": "Single points, in VASP unless another code is named, on r²SCAN+rVV10 structures that the learned potential PET-MAD searched, at 0 K with static nuclei. One-shot HSE06 is HSE06's energy and levels on r²SCAN+rVV10's orbitals, without self-consistency. r²SCAN+rVV10's bare surface energies, as means over Wulff shapes, against 17 measured on oxides, nearly all by calorimetry on powders: 28% off on average (our mark is 25%), and 7 are too large in size; the changes between them are 79% off (mark 50%), and 37 of 49 go the right way. This missed our marks. The measurements disagree too: monoclinic ZrO2 has 3.45 J/m² by its heat of solution (Radha et al., 2009), and 1.93 by that of adsorbing water (Drazin and Castro, 2015). r²SCAN+rVV10's shifts of the outer atoms, against 18 from diffraction on TiO2, Al2O3, MgO and ZnO: 64% off on average (our mark is 40%), and 12 are too large in size; 16 of 18 have the right sign. This missed our marks. A search with twice the effort, from another seed, found a lower form, by over 0.02 J/m², in 0 of 40 bare films that keep their phase. The largest gain was 0.00 J/m², or 0% of their mean surface energy. The records give the forms so found, but a film with no such start may have missed as much."}, {"for": ["1 × (O²⁻ added on the polarisation's positive face and O²⁻ taken off on its negative one)"], "about": "Single points, in VASP unless another code is named, on r²SCAN+rVV10 structures that the learned potential PET-MAD searched, at 0 K with static nuclei. One-shot HSE06 is HSE06's energy and levels on r²SCAN+rVV10's orbitals, without self-consistency. It hasn't been checked against measurements. A search with twice the effort, from another seed, found a lower form, by over 0.02 J/m², in 3 of 34 films with an ending or moved ions that keep their phase. The largest gain was 0.09 J/m², or 8% of their mean surface energy. The records give the forms so found, but a film with no such start may have missed as much."}], "members": [{"member": "nothing", "note": "A film that we count as having left this phase is 0.35 J/m² lower in r²SCAN+rVV10. Its faces have over 11 μC/cm² of uncancelled charge. Any faces with which it leaves its phase are passed over, so its faces needn't be those that it has at other thicknesses.", "r²SCAN+rVV10": 633.7, "r²SCAN": 574.4, "PBEsol": 538.3, "LDA": 592.5, "one-shot HSE06": 544.4, "HSE06": 543.5}, {"member": "1 × (O²⁻ added on the polarisation's positive face and O²⁻ taken off on its negative one)", "note": "A film that we count as having left this phase is 0.18 J/m² lower in r²SCAN+rVV10. Its faces have over 11 μC/cm² of uncancelled charge. Any faces with which it leaves its phase are passed over, so its faces needn't be those that it has at other thicknesses. The bare film that its change counts from is only metastable, 0.35 J/m² over one that has left the phase, in r²SCAN+rVV10. It seems to have split into two opposed polar domains, so no shift is given.", "r²SCAN+rVV10": 631.8, "r²SCAN": 578.3, "PBEsol": 543.6, "LDA": 604.8, "one-shot HSE06": 557.2, "HSE06": 556.7}], "agreement": {"margin": 3.0, "all methods": {"on_each_member's_sign": {"agree": 2, "disagree": 0}, "on_each_pair's_order": {"agree": 0, "disagree": 0, "too_close_to_tell": 1}}, "r²SCAN against r²SCAN+rVV10": {"on_each_member's_sign": {"agree": 2, "disagree": 0}, "on_each_pair's_order": {"agree": 0, "disagree": 0, "too_close_to_tell": 1}, "mean_difference": -56.4, "mean_absolute_difference_as_percent_of_the_mean_size": 8.9, "mean_absolute_difference_in_changes_between_members_as_percent_of_their_mean_size": null}, "PBEsol against r²SCAN+rVV10": {"on_each_member's_sign": {"agree": 2, "disagree": 0}, "on_each_pair's_order": {"agree": 0, "disagree": 0, "too_close_to_tell": 1}, "mean_difference": -91.8, "mean_absolute_difference_as_percent_of_the_mean_size": 14.5, "mean_absolute_difference_in_changes_between_members_as_percent_of_their_mean_size": null}, "LDA against r²SCAN+rVV10": {"on_each_member's_sign": {"agree": 2, "disagree": 0}, "on_each_pair's_order": {"agree": 0, "disagree": 0, "too_close_to_tell": 1}, "mean_difference": -34.1, "mean_absolute_difference_as_percent_of_the_mean_size": 5.4, "mean_absolute_difference_in_changes_between_members_as_percent_of_their_mean_size": null}, "one-shot HSE06 against r²SCAN+rVV10": {"on_each_member's_sign": {"agree": 2, "disagree": 0}, "on_each_pair's_order": {"agree": 0, "disagree": 0, "too_close_to_tell": 1}, "mean_difference": -81.9, "mean_absolute_difference_as_percent_of_the_mean_size": 13.0, "mean_absolute_difference_in_changes_between_members_as_percent_of_their_mean_size": null}, "HSE06 against r²SCAN+rVV10": {"on_each_member's_sign": {"agree": 2, "disagree": 0}, "on_each_pair's_order": {"agree": 0, "disagree": 0, "too_close_to_tell": 1}, "mean_difference": -82.6, "mean_absolute_difference_as_percent_of_the_mean_size": 13.1, "mean_absolute_difference_in_changes_between_members_as_percent_of_their_mean_size": null}}}, {"quantity": "the film's gap, in eV", "methods_and_checks": [{"for": ["nothing"], "about": "Single points, in VASP unless another code is named, on r²SCAN+rVV10 structures that the learned potential PET-MAD searched, at 0 K with static nuclei. One-shot HSE06 is HSE06's energy and levels on r²SCAN+rVV10's orbitals, without self-consistency. The crystals' ionisation energies in HSE06, one-shot or self-consistent, against 9 from photoemission on oxides and GaN: 7% off on average (our mark is 10%), and 3 are too large in size; the changes between them are 71% off (mark 50%), and 24 of 27 go the right way. This missed our marks. A search with twice the effort, from another seed, found a lower form, by over 0.02 J/m², in 0 of 40 bare films that keep their phase. The largest gain was 0.00 J/m², or 0% of their mean surface energy. The records give the forms so found, but a film with no such start may have missed as much. One-shot gaps are wider than self-consistent ones by 10% in TiO2, 32% in CeO2, and within 5% of them in our other compounds that had both."}, {"for": ["1 × (Cl⁻ added on the polarisation's positive face and H⁺ added on its negative one)", "1 × (F⁻ added on the polarisation's positive face and H⁺ added on its negative one)", "1 × (NH2⁻ added on the polarisation's positive face and H⁺ added on its negative one)", "1 × (O replaced by N on the polarisation's positive face and H⁺ added on its negative one)", "1 × (OH⁻ added on the polarisation's positive face and H⁺ added on its negative one)", "2 × (OH⁻ added on the polarisation's positive face and H⁺ added on its negative one)"], "about": "Single points, in VASP unless another code is named, on r²SCAN+rVV10 structures that the learned potential PET-MAD searched, at 0 K with static nuclei. One-shot HSE06 is HSE06's energy and levels on r²SCAN+rVV10's orbitals, without self-consistency. The crystals' ionisation energies in HSE06, one-shot or self-consistent, against 9 from photoemission on oxides and GaN: 7% off on average (our mark is 10%), and 3 are too large in size; the changes between them are 71% off (mark 50%), and 24 of 27 go the right way. This missed our marks. A search with twice the effort, from another seed, found a lower form, by over 0.02 J/m², in 3 of 34 films with an ending or moved ions that keep their phase. The largest gain was 0.09 J/m², or 8% of their mean surface energy. The records give the forms so found, but a film with no such start may have missed as much. With hydrogen on the faces, the levels depend on which of several nearly tied arrangements is lowest. In 33 of our first 94 watered films with several forms, those within 0.1 eV of each other differed by over 0.5 eV in the vacuum's step, and by up to 1.9 eV, or 30% of an ionisation energy. One-shot gaps are wider than self-consistent ones by 10% in TiO2, 32% in CeO2, and within 5% of them in our other compounds that had both."}, {"for": ["1 × (F⁻ added on the polarisation's positive face and O replaced by F on its negative one)", "1 × (O replaced by N on the polarisation's positive face and O replaced by F on its negative one)", "1 × (O²⁻ added on the polarisation's positive face and O²⁻ taken off on its negative one)", "2 × (F⁻ added on the polarisation's positive face and O replaced by F on its negative one)"], "about": "Single points, in VASP unless another code is named, on r²SCAN+rVV10 structures that the learned potential PET-MAD searched, at 0 K with static nuclei. One-shot HSE06 is HSE06's energy and levels on r²SCAN+rVV10's orbitals, without self-consistency. The crystals' ionisation energies in HSE06, one-shot or self-consistent, against 9 from photoemission on oxides and GaN: 7% off on average (our mark is 10%), and 3 are too large in size; the changes between them are 71% off (mark 50%), and 24 of 27 go the right way. This missed our marks. A search with twice the effort, from another seed, found a lower form, by over 0.02 J/m², in 3 of 34 films with an ending or moved ions that keep their phase. The largest gain was 0.09 J/m², or 8% of their mean surface energy. The records give the forms so found, but a film with no such start may have missed as much. One-shot gaps are wider than self-consistent ones by 10% in TiO2, 32% in CeO2, and within 5% of them in our other compounds that had both."}], "members": [{"member": "nothing", "note": "A film that we count as having left this phase is 0.35 J/m² lower in r²SCAN+rVV10. Its faces have over 11 μC/cm² of uncancelled charge. Any faces with which it leaves its phase are passed over, so its faces needn't be those that it has at other thicknesses.", "r²SCAN+rVV10": 2.88, "one-shot HSE06": 3.98, "HSE06": 3.72}, {"member": "1 × (Cl⁻ added on the polarisation's positive face and H⁺ added on its negative one)", "note": "The bare film that its change counts from is only metastable, 0.35 J/m² over one that has left the phase, in r²SCAN+rVV10.", "r²SCAN+rVV10": 3.94, "one-shot HSE06": 5.07, "HSE06": 4.82}, {"member": "1 × (F⁻ added on the polarisation's positive face and H⁺ added on its negative one)", "note": "The bare film that its change counts from is only metastable, 0.35 J/m² over one that has left the phase, in r²SCAN+rVV10.", "r²SCAN+rVV10": 4.0, "one-shot HSE06": 5.18, "HSE06": 4.96}, {"member": "1 × (F⁻ added on the polarisation's positive face and O replaced by F on its negative one)", "note": "The bare film that its change counts from is only metastable, 0.35 J/m² over one that has left the phase, in r²SCAN+rVV10.", "r²SCAN+rVV10": 4.12, "one-shot HSE06": 5.33, "HSE06": 5.12}, {"member": "1 × (NH2⁻ added on the polarisation's positive face and H⁺ added on its negative one)", "note": "The bare film that its change counts from is only metastable, 0.35 J/m² over one that has left the phase, in r²SCAN+rVV10.", "r²SCAN+rVV10": 3.07, "one-shot HSE06": 4.17, "HSE06": 3.95}, {"member": "1 × (O replaced by N on the polarisation's positive face and H⁺ added on its negative one)", "note": "The bare film that its change counts from is only metastable, 0.35 J/m² over one that has left the phase, in r²SCAN+rVV10.", "r²SCAN+rVV10": 3.87, "one-shot HSE06": 5.0, "HSE06": 4.82}, {"member": "1 × (O replaced by N on the polarisation's positive face and O replaced by F on its negative one)", "note": "The bare film that its change counts from lies on another cut of the crystal, so that change includes rearranging the film from one cut to the other. The bare film that its change counts from is only metastable, 0.35 J/m² over one that has left the phase, in r²SCAN+rVV10.", "r²SCAN+rVV10": 3.78, "one-shot HSE06": 4.92, "HSE06": 4.8}, {"member": "1 × (OH⁻ added on the polarisation's positive face and H⁺ added on its negative one)", "note": "The bare film that its change counts from is only metastable, 0.35 J/m² over one that has left the phase, in r²SCAN+rVV10.", "r²SCAN+rVV10": 3.97, "one-shot HSE06": 5.16, "HSE06": 4.94}, {"member": "1 × (O²⁻ added on the polarisation's positive face and O²⁻ taken off on its negative one)", "note": "A film that we count as having left this phase is 0.18 J/m² lower in r²SCAN+rVV10. Its faces have over 11 μC/cm² of uncancelled charge. Any faces with which it leaves its phase are passed over, so its faces needn't be those that it has at other thicknesses. The bare film that its change counts from is only metastable, 0.35 J/m² over one that has left the phase, in r²SCAN+rVV10. It seems to have split into two opposed polar domains, so no shift is given.", "r²SCAN+rVV10": 3.72, "one-shot HSE06": 4.83, "HSE06": 4.59}, {"member": "2 × (F⁻ added on the polarisation's positive face and O replaced by F on its negative one)", "note": "A film that we count as having left this phase is 0.10 J/m² lower in r²SCAN+rVV10. Its faces have over 11 μC/cm² of uncancelled charge. The bare film that its change counts from lies on another cut of the crystal, so that change includes rearranging the film from one cut to the other. The bare film that its change counts from is only metastable, 0.35 J/m² over one that has left the phase, in r²SCAN+rVV10. It seems to have split into two opposed polar domains, so no shift is given.", "r²SCAN+rVV10": 3.73, "one-shot HSE06": 4.93, "HSE06": 4.73}, {"member": "2 × (OH⁻ added on the polarisation's positive face and H⁺ added on its negative one)", "note": "A film that we count as having left this phase is 0.06 J/m² lower in r²SCAN+rVV10. Its faces have over 11 μC/cm² of uncancelled charge. The bare film that its change counts from is only metastable, 0.35 J/m² over one that has left the phase, in r²SCAN+rVV10. It seems to have split into two opposed polar domains, so no shift is given.", "r²SCAN+rVV10": 3.87, "one-shot HSE06": 4.87, "HSE06": 4.61}], "agreement": {"margin": 0.05, "all methods": {"on_each_member's_sign": {"agree": 11, "disagree": 0}, "on_each_pair's_order": {"agree": 44, "disagree": 2, "too_close_to_tell": 9}}, "one-shot HSE06 against r²SCAN+rVV10": {"on_each_member's_sign": {"agree": 11, "disagree": 0}, "on_each_pair's_order": {"agree": 47, "disagree": 1, "too_close_to_tell": 7}, "mean_difference": 1.14, "mean_absolute_difference_as_percent_of_the_mean_size": 30.5, "mean_absolute_difference_in_changes_between_members_as_percent_of_their_mean_size": 16.7}, "HSE06 against r²SCAN+rVV10": {"on_each_member's_sign": {"agree": 11, "disagree": 0}, "on_each_pair's_order": {"agree": 44, "disagree": 2, "too_close_to_tell": 9}, "mean_difference": 0.919, "mean_absolute_difference_as_percent_of_the_mean_size": 24.7, "mean_absolute_difference_in_changes_between_members_as_percent_of_their_mean_size": 24.1}}}, {"quantity": "the crystal's ionisation energy through the film's faces, as their mean, in eV", "methods_and_checks": [{"for": ["nothing"], "about": "Single points, in VASP unless another code is named, on r²SCAN+rVV10 structures that the learned potential PET-MAD searched, at 0 K with static nuclei. One-shot HSE06 is HSE06's energy and levels on r²SCAN+rVV10's orbitals, without self-consistency. The crystals' ionisation energies in HSE06, one-shot or self-consistent, against 9 from photoemission on oxides and GaN: 7% off on average (our mark is 10%), and 3 are too large in size; the changes between them are 71% off (mark 50%), and 24 of 27 go the right way. This missed our marks. A search with twice the effort, from another seed, found a lower form, by over 0.02 J/m², in 0 of 40 bare films that keep their phase. The largest gain was 0.00 J/m², or 0% of their mean surface energy. The records give the forms so found, but a film with no such start may have missed as much. One-shot gaps are wider than self-consistent ones by 10% in TiO2, 32% in CeO2, and within 5% of them in our other compounds that had both."}, {"for": ["1 × (Cl⁻ added on the polarisation's positive face and H⁺ added on its negative one)", "1 × (F⁻ added on the polarisation's positive face and H⁺ added on its negative one)", "1 × (NH2⁻ added on the polarisation's positive face and H⁺ added on its negative one)", "1 × (O replaced by N on the polarisation's positive face and H⁺ added on its negative one)", "1 × (OH⁻ added on the polarisation's positive face and H⁺ added on its negative one)", "2 × (OH⁻ added on the polarisation's positive face and H⁺ added on its negative one)"], "about": "Single points, in VASP unless another code is named, on r²SCAN+rVV10 structures that the learned potential PET-MAD searched, at 0 K with static nuclei. One-shot HSE06 is HSE06's energy and levels on r²SCAN+rVV10's orbitals, without self-consistency. The crystals' ionisation energies in HSE06, one-shot or self-consistent, against 9 from photoemission on oxides and GaN: 7% off on average (our mark is 10%), and 3 are too large in size; the changes between them are 71% off (mark 50%), and 24 of 27 go the right way. This missed our marks. A search with twice the effort, from another seed, found a lower form, by over 0.02 J/m², in 3 of 34 films with an ending or moved ions that keep their phase. The largest gain was 0.09 J/m², or 8% of their mean surface energy. The records give the forms so found, but a film with no such start may have missed as much. With hydrogen on the faces, the levels depend on which of several nearly tied arrangements is lowest. In 33 of our first 94 watered films with several forms, those within 0.1 eV of each other differed by over 0.5 eV in the vacuum's step, and by up to 1.9 eV, or 30% of an ionisation energy. One-shot gaps are wider than self-consistent ones by 10% in TiO2, 32% in CeO2, and within 5% of them in our other compounds that had both."}, {"for": ["1 × (F⁻ added on the polarisation's positive face and O replaced by F on its negative one)", "1 × (O replaced by N on the polarisation's positive face and O replaced by F on its negative one)", "1 × (O²⁻ added on the polarisation's positive face and O²⁻ taken off on its negative one)", "2 × (F⁻ added on the polarisation's positive face and O replaced by F on its negative one)"], "about": "Single points, in VASP unless another code is named, on r²SCAN+rVV10 structures that the learned potential PET-MAD searched, at 0 K with static nuclei. One-shot HSE06 is HSE06's energy and levels on r²SCAN+rVV10's orbitals, without self-consistency. The crystals' ionisation energies in HSE06, one-shot or self-consistent, against 9 from photoemission on oxides and GaN: 7% off on average (our mark is 10%), and 3 are too large in size; the changes between them are 71% off (mark 50%), and 24 of 27 go the right way. This missed our marks. A search with twice the effort, from another seed, found a lower form, by over 0.02 J/m², in 3 of 34 films with an ending or moved ions that keep their phase. The largest gain was 0.09 J/m², or 8% of their mean surface energy. The records give the forms so found, but a film with no such start may have missed as much. One-shot gaps are wider than self-consistent ones by 10% in TiO2, 32% in CeO2, and within 5% of them in our other compounds that had both."}], "members": [{"member": "nothing", "note": "A film that we count as having left this phase is 0.35 J/m² lower in r²SCAN+rVV10. Its faces have over 11 μC/cm² of uncancelled charge. Any faces with which it leaves its phase are passed over, so its faces needn't be those that it has at other thicknesses."}, {"member": "1 × (Cl⁻ added on the polarisation's positive face and H⁺ added on its negative one)", "note": "The bare film that its change counts from is only metastable, 0.35 J/m² over one that has left the phase, in r²SCAN+rVV10.", "r²SCAN+rVV10": 7.47, "one-shot HSE06": 8.22, "HSE06": 8.21}, {"member": "1 × (F⁻ added on the polarisation's positive face and H⁺ added on its negative one)", "note": "The bare film that its change counts from is only metastable, 0.35 J/m² over one that has left the phase, in r²SCAN+rVV10.", "r²SCAN+rVV10": 7.38, "one-shot HSE06": 8.13, "HSE06": 8.13}, {"member": "1 × (F⁻ added on the polarisation's positive face and O replaced by F on its negative one)", "note": "The bare film that its change counts from is only metastable, 0.35 J/m² over one that has left the phase, in r²SCAN+rVV10.", "r²SCAN+rVV10": 7.61, "one-shot HSE06": 8.36, "HSE06": 8.36}, {"member": "1 × (NH2⁻ added on the polarisation's positive face and H⁺ added on its negative one)", "note": "The bare film that its change counts from is only metastable, 0.35 J/m² over one that has left the phase, in r²SCAN+rVV10.", "r²SCAN+rVV10": 6.62, "one-shot HSE06": 7.37, "HSE06": 7.35}, {"member": "1 × (O replaced by N on the polarisation's positive face and H⁺ added on its negative one)", "note": "The bare film that its change counts from is only metastable, 0.35 J/m² over one that has left the phase, in r²SCAN+rVV10.", "r²SCAN+rVV10": 6.25, "one-shot HSE06": 7.0, "HSE06": 6.93}, {"member": "1 × (O replaced by N on the polarisation's positive face and O replaced by F on its negative one)", "note": "The bare film that its change counts from lies on another cut of the crystal, so that change includes rearranging the film from one cut to the other. The bare film that its change counts from is only metastable, 0.35 J/m² over one that has left the phase, in r²SCAN+rVV10.", "r²SCAN+rVV10": 6.45, "one-shot HSE06": 7.2, "HSE06": 7.14}, {"member": "1 × (OH⁻ added on the polarisation's positive face and H⁺ added on its negative one)", "note": "The bare film that its change counts from is only metastable, 0.35 J/m² over one that has left the phase, in r²SCAN+rVV10.", "r²SCAN+rVV10": 6.77, "one-shot HSE06": 7.52, "HSE06": 7.51}, {"member": "1 × (O²⁻ added on the polarisation's positive face and O²⁻ taken off on its negative one)", "note": "A film that we count as having left this phase is 0.18 J/m² lower in r²SCAN+rVV10. Its faces have over 11 μC/cm² of uncancelled charge. Any faces with which it leaves its phase are passed over, so its faces needn't be those that it has at other thicknesses. The bare film that its change counts from is only metastable, 0.35 J/m² over one that has left the phase, in r²SCAN+rVV10. It seems to have split into two opposed polar domains, so no shift is given."}, {"member": "2 × (F⁻ added on the polarisation's positive face and O replaced by F on its negative one)", "note": "A film that we count as having left this phase is 0.10 J/m² lower in r²SCAN+rVV10. Its faces have over 11 μC/cm² of uncancelled charge. The bare film that its change counts from lies on another cut of the crystal, so that change includes rearranging the film from one cut to the other. The bare film that its change counts from is only metastable, 0.35 J/m² over one that has left the phase, in r²SCAN+rVV10. It seems to have split into two opposed polar domains, so no shift is given."}, {"member": "2 × (OH⁻ added on the polarisation's positive face and H⁺ added on its negative one)", "note": "A film that we count as having left this phase is 0.06 J/m² lower in r²SCAN+rVV10. Its faces have over 11 μC/cm² of uncancelled charge. The bare film that its change counts from is only metastable, 0.35 J/m² over one that has left the phase, in r²SCAN+rVV10. It seems to have split into two opposed polar domains, so no shift is given."}], "agreement": {"margin": 0.05, "all methods": {"on_each_member's_sign": {"agree": 7, "disagree": 0}, "on_each_pair's_order": {"agree": 21, "disagree": 0}}, "one-shot HSE06 against r²SCAN+rVV10": {"on_each_member's_sign": {"agree": 7, "disagree": 0}, "on_each_pair's_order": {"agree": 21, "disagree": 0}, "mean_difference": 0.75, "mean_absolute_difference_as_percent_of_the_mean_size": 10.8, "mean_absolute_difference_in_changes_between_members_as_percent_of_their_mean_size": 0.0}, "HSE06 against r²SCAN+rVV10": {"on_each_member's_sign": {"agree": 7, "disagree": 0}, "on_each_pair's_order": {"agree": 21, "disagree": 0}, "mean_difference": 0.726, "mean_absolute_difference_as_percent_of_the_mean_size": 10.5, "mean_absolute_difference_in_changes_between_members_as_percent_of_their_mean_size": 4.9}}}, {"quantity": "the mean surface stress, in N/m", "methods_and_checks": [{"for": ["nothing"], "about": "Single points, in VASP unless another code is named, on r²SCAN+rVV10 structures that the learned potential PET-MAD searched, at 0 K with static nuclei. One-shot HSE06 is HSE06's energy and levels on r²SCAN+rVV10's orbitals, without self-consistency. It hasn't been checked against measurements. A search with twice the effort, from another seed, found a lower form, by over 0.02 J/m², in 0 of 40 bare films that keep their phase. The largest gain was 0.00 J/m², or 0% of their mean surface energy. The records give the forms so found, but a film with no such start may have missed as much."}, {"for": ["1 × (Cl⁻ added on the polarisation's positive face and H⁺ added on its negative one)", "1 × (F⁻ added on the polarisation's positive face and H⁺ added on its negative one)", "1 × (F⁻ added on the polarisation's positive face and O replaced by F on its negative one)", "1 × (NH2⁻ added on the polarisation's positive face and H⁺ added on its negative one)", "1 × (O replaced by N on the polarisation's positive face and H⁺ added on its negative one)", "1 × (O replaced by N on the polarisation's positive face and O replaced by F on its negative one)", "1 × (OH⁻ added on the polarisation's positive face and H⁺ added on its negative one)", "1 × (O²⁻ added on the polarisation's positive face and O²⁻ taken off on its negative one)", "2 × (F⁻ added on the polarisation's positive face and O replaced by F on its negative one)", "2 × (OH⁻ added on the polarisation's positive face and H⁺ added on its negative one)"], "about": "Single points, in VASP unless another code is named, on r²SCAN+rVV10 structures that the learned potential PET-MAD searched, at 0 K with static nuclei. One-shot HSE06 is HSE06's energy and levels on r²SCAN+rVV10's orbitals, without self-consistency. It hasn't been checked against measurements. A search with twice the effort, from another seed, found a lower form, by over 0.02 J/m², in 3 of 34 films with an ending or moved ions that keep their phase. The largest gain was 0.09 J/m², or 8% of their mean surface energy. The records give the forms so found, but a film with no such start may have missed as much."}], "members": [{"member": "nothing", "note": "A film that we count as having left this phase is 0.35 J/m² lower in r²SCAN+rVV10. Its faces have over 11 μC/cm² of uncancelled charge. Any faces with which it leaves its phase are passed over, so its faces needn't be those that it has at other thicknesses."}, {"member": "1 × (Cl⁻ added on the polarisation's positive face and H⁺ added on its negative one)", "note": "The bare film that its change counts from is only metastable, 0.35 J/m² over one that has left the phase, in r²SCAN+rVV10.", "r²SCAN+rVV10": 1.78}, {"member": "1 × (F⁻ added on the polarisation's positive face and H⁺ added on its negative one)", "note": "The bare film that its change counts from is only metastable, 0.35 J/m² over one that has left the phase, in r²SCAN+rVV10.", "r²SCAN+rVV10": 1.75}, {"member": "1 × (F⁻ added on the polarisation's positive face and O replaced by F on its negative one)", "note": "The bare film that its change counts from is only metastable, 0.35 J/m² over one that has left the phase, in r²SCAN+rVV10.", "r²SCAN+rVV10": 1.68}, {"member": "1 × (NH2⁻ added on the polarisation's positive face and H⁺ added on its negative one)", "note": "The bare film that its change counts from is only metastable, 0.35 J/m² over one that has left the phase, in r²SCAN+rVV10.", "r²SCAN+rVV10": 1.81}, {"member": "1 × (O replaced by N on the polarisation's positive face and H⁺ added on its negative one)", "note": "The bare film that its change counts from is only metastable, 0.35 J/m² over one that has left the phase, in r²SCAN+rVV10.", "r²SCAN+rVV10": 1.93}, {"member": "1 × (O replaced by N on the polarisation's positive face and O replaced by F on its negative one)", "note": "The bare film that its change counts from lies on another cut of the crystal, so that change includes rearranging the film from one cut to the other. The bare film that its change counts from is only metastable, 0.35 J/m² over one that has left the phase, in r²SCAN+rVV10.", "r²SCAN+rVV10": 1.96}, {"member": "1 × (OH⁻ added on the polarisation's positive face and H⁺ added on its negative one)", "note": "The bare film that its change counts from is only metastable, 0.35 J/m² over one that has left the phase, in r²SCAN+rVV10.", "r²SCAN+rVV10": 1.77}, {"member": "1 × (O²⁻ added on the polarisation's positive face and O²⁻ taken off on its negative one)", "note": "A film that we count as having left this phase is 0.18 J/m² lower in r²SCAN+rVV10. Its faces have over 11 μC/cm² of uncancelled charge. Any faces with which it leaves its phase are passed over, so its faces needn't be those that it has at other thicknesses. The bare film that its change counts from is only metastable, 0.35 J/m² over one that has left the phase, in r²SCAN+rVV10. It seems to have split into two opposed polar domains, so no shift is given."}, {"member": "2 × (F⁻ added on the polarisation's positive face and O replaced by F on its negative one)", "note": "A film that we count as having left this phase is 0.10 J/m² lower in r²SCAN+rVV10. Its faces have over 11 μC/cm² of uncancelled charge. The bare film that its change counts from lies on another cut of the crystal, so that change includes rearranging the film from one cut to the other. The bare film that its change counts from is only metastable, 0.35 J/m² over one that has left the phase, in r²SCAN+rVV10. It seems to have split into two opposed polar domains, so no shift is given."}, {"member": "2 × (OH⁻ added on the polarisation's positive face and H⁺ added on its negative one)", "note": "A film that we count as having left this phase is 0.06 J/m² lower in r²SCAN+rVV10. Its faces have over 11 μC/cm² of uncancelled charge. The bare film that its change counts from is only metastable, 0.35 J/m² over one that has left the phase, in r²SCAN+rVV10. It seems to have split into two opposed polar domains, so no shift is given."}]}, {"quantity": "the vacuum's level beside the polarisation's negative face, over that beside its positive one, in eV", "methods_and_checks": [{"for": ["nothing"], "about": "Single points, in VASP unless another code is named, on r²SCAN+rVV10 structures that the learned potential PET-MAD searched, at 0 K with static nuclei. One-shot HSE06 is HSE06's energy and levels on r²SCAN+rVV10's orbitals, without self-consistency. It hasn't been checked against measurements. A search with twice the effort, from another seed, found a lower form, by over 0.02 J/m², in 0 of 40 bare films that keep their phase. The largest gain was 0.00 J/m², or 0% of their mean surface energy. The records give the forms so found, but a film with no such start may have missed as much."}, {"for": ["1 × (Cl⁻ added on the polarisation's positive face and H⁺ added on its negative one)", "1 × (F⁻ added on the polarisation's positive face and H⁺ added on its negative one)", "1 × (NH2⁻ added on the polarisation's positive face and H⁺ added on its negative one)", "1 × (O replaced by N on the polarisation's positive face and H⁺ added on its negative one)", "1 × (OH⁻ added on the polarisation's positive face and H⁺ added on its negative one)", "2 × (OH⁻ added on the polarisation's positive face and H⁺ added on its negative one)"], "about": "Single points, in VASP unless another code is named, on r²SCAN+rVV10 structures that the learned potential PET-MAD searched, at 0 K with static nuclei. One-shot HSE06 is HSE06's energy and levels on r²SCAN+rVV10's orbitals, without self-consistency. It hasn't been checked against measurements. A search with twice the effort, from another seed, found a lower form, by over 0.02 J/m², in 3 of 34 films with an ending or moved ions that keep their phase. The largest gain was 0.09 J/m², or 8% of their mean surface energy. The records give the forms so found, but a film with no such start may have missed as much. With hydrogen on the faces, the levels depend on which of several nearly tied arrangements is lowest. In 33 of our first 94 watered films with several forms, those within 0.1 eV of each other differed by over 0.5 eV in the vacuum's step, and by up to 1.9 eV, or 30% of an ionisation energy."}, {"for": ["1 × (F⁻ added on the polarisation's positive face and O replaced by F on its negative one)", "1 × (O replaced by N on the polarisation's positive face and O replaced by F on its negative one)", "1 × (O²⁻ added on the polarisation's positive face and O²⁻ taken off on its negative one)", "2 × (F⁻ added on the polarisation's positive face and O replaced by F on its negative one)"], "about": "Single points, in VASP unless another code is named, on r²SCAN+rVV10 structures that the learned potential PET-MAD searched, at 0 K with static nuclei. One-shot HSE06 is HSE06's energy and levels on r²SCAN+rVV10's orbitals, without self-consistency. It hasn't been checked against measurements. A search with twice the effort, from another seed, found a lower form, by over 0.02 J/m², in 3 of 34 films with an ending or moved ions that keep their phase. The largest gain was 0.09 J/m², or 8% of their mean surface energy. The records give the forms so found, but a film with no such start may have missed as much."}], "members": [{"member": "nothing", "note": "A film that we count as having left this phase is 0.35 J/m² lower in r²SCAN+rVV10. Its faces have over 11 μC/cm² of uncancelled charge. Any faces with which it leaves its phase are passed over, so its faces needn't be those that it has at other thicknesses.", "r²SCAN+rVV10": 1.74, "r²SCAN": 1.74, "PBEsol": 1.59, "LDA": 1.57}, {"member": "1 × (Cl⁻ added on the polarisation's positive face and H⁺ added on its negative one)", "note": "The bare film that its change counts from is only metastable, 0.35 J/m² over one that has left the phase, in r²SCAN+rVV10.", "r²SCAN+rVV10": -2.65, "r²SCAN": -2.67, "PBEsol": -2.49, "LDA": -2.42}, {"member": "1 × (F⁻ added on the polarisation's positive face and H⁺ added on its negative one)", "note": "The bare film that its change counts from is only metastable, 0.35 J/m² over one that has left the phase, in r²SCAN+rVV10.", "r²SCAN+rVV10": -2.48, "r²SCAN": -2.49, "PBEsol": -2.33, "LDA": -2.32}, {"member": "1 × (F⁻ added on the polarisation's positive face and O replaced by F on its negative one)", "note": "The bare film that its change counts from is only metastable, 0.35 J/m² over one that has left the phase, in r²SCAN+rVV10.", "r²SCAN+rVV10": -2.03, "r²SCAN": -2.04, "PBEsol": -1.9, "LDA": -1.87}, {"member": "1 × (NH2⁻ added on the polarisation's positive face and H⁺ added on its negative one)", "note": "The bare film that its change counts from is only metastable, 0.35 J/m² over one that has left the phase, in r²SCAN+rVV10.", "r²SCAN+rVV10": -0.93, "r²SCAN": -0.94, "PBEsol": -0.79, "LDA": -0.73}, {"member": "1 × (O replaced by N on the polarisation's positive face and H⁺ added on its negative one)", "note": "The bare film that its change counts from is only metastable, 0.35 J/m² over one that has left the phase, in r²SCAN+rVV10.", "r²SCAN+rVV10": -0.26, "r²SCAN": -0.26, "PBEsol": -0.24, "LDA": -0.26}, {"member": "1 × (O replaced by N on the polarisation's positive face and O replaced by F on its negative one)", "note": "The bare film that its change counts from lies on another cut of the crystal, so that change includes rearranging the film from one cut to the other. The bare film that its change counts from is only metastable, 0.35 J/m² over one that has left the phase, in r²SCAN+rVV10.", "r²SCAN+rVV10": 0.19, "r²SCAN": 0.19, "PBEsol": 0.19, "LDA": 0.2}, {"member": "1 × (OH⁻ added on the polarisation's positive face and H⁺ added on its negative one)", "note": "The bare film that its change counts from is only metastable, 0.35 J/m² over one that has left the phase, in r²SCAN+rVV10.", "r²SCAN+rVV10": -1.24, "r²SCAN": -1.26, "PBEsol": -1.1, "LDA": -1.05}, {"member": "1 × (O²⁻ added on the polarisation's positive face and O²⁻ taken off on its negative one)", "note": "A film that we count as having left this phase is 0.18 J/m² lower in r²SCAN+rVV10. Its faces have over 11 μC/cm² of uncancelled charge. Any faces with which it leaves its phase are passed over, so its faces needn't be those that it has at other thicknesses. The bare film that its change counts from is only metastable, 0.35 J/m² over one that has left the phase, in r²SCAN+rVV10. It seems to have split into two opposed polar domains, so no shift is given.", "r²SCAN+rVV10": -1.46, "r²SCAN": -1.46, "PBEsol": -1.32, "LDA": -1.33}, {"member": "2 × (F⁻ added on the polarisation's positive face and O replaced by F on its negative one)", "note": "A film that we count as having left this phase is 0.10 J/m² lower in r²SCAN+rVV10. Its faces have over 11 μC/cm² of uncancelled charge. The bare film that its change counts from lies on another cut of the crystal, so that change includes rearranging the film from one cut to the other. The bare film that its change counts from is only metastable, 0.35 J/m² over one that has left the phase, in r²SCAN+rVV10. It seems to have split into two opposed polar domains, so no shift is given.", "r²SCAN+rVV10": -0.42, "r²SCAN": -0.42, "PBEsol": -0.39, "LDA": -0.38}, {"member": "2 × (OH⁻ added on the polarisation's positive face and H⁺ added on its negative one)", "note": "A film that we count as having left this phase is 0.06 J/m² lower in r²SCAN+rVV10. Its faces have over 11 μC/cm² of uncancelled charge. The bare film that its change counts from is only metastable, 0.35 J/m² over one that has left the phase, in r²SCAN+rVV10. It seems to have split into two opposed polar domains, so no shift is given.", "r²SCAN+rVV10": -0.85, "r²SCAN": -0.85, "PBEsol": -0.8, "LDA": -0.8}], "agreement": {"margin": 0.05, "all methods": {"on_each_member's_sign": {"agree": 11, "disagree": 0}, "on_each_pair's_order": {"agree": 54, "disagree": 1}}, "r²SCAN against r²SCAN+rVV10": {"on_each_member's_sign": {"agree": 11, "disagree": 0}, "on_each_pair's_order": {"agree": 55, "disagree": 0}, "mean_difference": -0.00636, "mean_absolute_difference_as_percent_of_the_mean_size": 0.5, "mean_absolute_difference_in_changes_between_members_as_percent_of_their_mean_size": 0.6}, "PBEsol against r²SCAN+rVV10": {"on_each_member's_sign": {"agree": 11, "disagree": 0}, "on_each_pair's_order": {"agree": 54, "disagree": 0, "too_close_to_tell": 1}, "mean_difference": 0.0736, "mean_absolute_difference_as_percent_of_the_mean_size": 7.8, "mean_absolute_difference_in_changes_between_members_as_percent_of_their_mean_size": 7.0}, "LDA against r²SCAN+rVV10": {"on_each_member's_sign": {"agree": 11, "disagree": 0}, "on_each_pair's_order": {"agree": 54, "disagree": 1}, "mean_difference": 0.0909, "mean_absolute_difference_as_percent_of_the_mean_size": 9.4, "mean_absolute_difference_in_changes_between_members_as_percent_of_their_mean_size": 9.1}}}, {"quantity": "the polar shift in the film's middle, as a percentage of the crystal's", "methods_and_checks": [{"for": ["nothing"], "about": "Single points, in VASP unless another code is named, on r²SCAN+rVV10 structures that the learned potential PET-MAD searched, at 0 K with static nuclei. One-shot HSE06 is HSE06's energy and levels on r²SCAN+rVV10's orbitals, without self-consistency. It hasn't been checked against measurements. A search with twice the effort, from another seed, found a lower form, by over 0.02 J/m², in 0 of 40 bare films that keep their phase. The largest gain was 0.00 J/m², or 0% of their mean surface energy. The records give the forms so found, but a film with no such start may have missed as much."}, {"for": ["1 × (Cl⁻ added on the polarisation's positive face and H⁺ added on its negative one)", "1 × (F⁻ added on the polarisation's positive face and H⁺ added on its negative one)", "1 × (NH2⁻ added on the polarisation's positive face and H⁺ added on its negative one)", "1 × (O replaced by N on the polarisation's positive face and H⁺ added on its negative one)", "1 × (OH⁻ added on the polarisation's positive face and H⁺ added on its negative one)", "2 × (OH⁻ added on the polarisation's positive face and H⁺ added on its negative one)"], "about": "Single points, in VASP unless another code is named, on r²SCAN+rVV10 structures that the learned potential PET-MAD searched, at 0 K with static nuclei. One-shot HSE06 is HSE06's energy and levels on r²SCAN+rVV10's orbitals, without self-consistency. It hasn't been checked against measurements. A search with twice the effort, from another seed, found a lower form, by over 0.02 J/m², in 3 of 34 films with an ending or moved ions that keep their phase. The largest gain was 0.09 J/m², or 8% of their mean surface energy. The records give the forms so found, but a film with no such start may have missed as much. With hydrogen on the faces, the levels depend on which of several nearly tied arrangements is lowest. In 33 of our first 94 watered films with several forms, those within 0.1 eV of each other differed by over 0.5 eV in the vacuum's step, and by up to 1.9 eV, or 30% of an ionisation energy."}, {"for": ["1 × (F⁻ added on the polarisation's positive face and O replaced by F on its negative one)", "1 × (O replaced by N on the polarisation's positive face and O replaced by F on its negative one)", "1 × (O²⁻ added on the polarisation's positive face and O²⁻ taken off on its negative one)", "2 × (F⁻ added on the polarisation's positive face and O replaced by F on its negative one)"], "about": "Single points, in VASP unless another code is named, on r²SCAN+rVV10 structures that the learned potential PET-MAD searched, at 0 K with static nuclei. One-shot HSE06 is HSE06's energy and levels on r²SCAN+rVV10's orbitals, without self-consistency. It hasn't been checked against measurements. A search with twice the effort, from another seed, found a lower form, by over 0.02 J/m², in 3 of 34 films with an ending or moved ions that keep their phase. The largest gain was 0.09 J/m², or 8% of their mean surface energy. The records give the forms so found, but a film with no such start may have missed as much."}], "members": [{"member": "nothing", "note": "A film that we count as having left this phase is 0.35 J/m² lower in r²SCAN+rVV10. Its faces have over 11 μC/cm² of uncancelled charge. Any faces with which it leaves its phase are passed over, so its faces needn't be those that it has at other thicknesses.", "r²SCAN+rVV10": 39.0}, {"member": "1 × (Cl⁻ added on the polarisation's positive face and H⁺ added on its negative one)", "note": "The bare film that its change counts from is only metastable, 0.35 J/m² over one that has left the phase, in r²SCAN+rVV10.", "r²SCAN+rVV10": 105.0}, {"member": "1 × (F⁻ added on the polarisation's positive face and H⁺ added on its negative one)", "note": "The bare film that its change counts from is only metastable, 0.35 J/m² over one that has left the phase, in r²SCAN+rVV10.", "r²SCAN+rVV10": 104.0}, {"member": "1 × (F⁻ added on the polarisation's positive face and O replaced by F on its negative one)", "note": "The bare film that its change counts from is only metastable, 0.35 J/m² over one that has left the phase, in r²SCAN+rVV10.", "r²SCAN+rVV10": 104.0}, {"member": "1 × (NH2⁻ added on the polarisation's positive face and H⁺ added on its negative one)", "note": "The bare film that its change counts from is only metastable, 0.35 J/m² over one that has left the phase, in r²SCAN+rVV10.", "r²SCAN+rVV10": 105.0}, {"member": "1 × (O replaced by N on the polarisation's positive face and H⁺ added on its negative one)", "note": "The bare film that its change counts from is only metastable, 0.35 J/m² over one that has left the phase, in r²SCAN+rVV10.", "r²SCAN+rVV10": 102.0}, {"member": "1 × (O replaced by N on the polarisation's positive face and O replaced by F on its negative one)", "note": "The bare film that its change counts from lies on another cut of the crystal, so that change includes rearranging the film from one cut to the other. The bare film that its change counts from is only metastable, 0.35 J/m² over one that has left the phase, in r²SCAN+rVV10.", "r²SCAN+rVV10": 104.0}, {"member": "1 × (OH⁻ added on the polarisation's positive face and H⁺ added on its negative one)", "note": "The bare film that its change counts from is only metastable, 0.35 J/m² over one that has left the phase, in r²SCAN+rVV10.", "r²SCAN+rVV10": 105.0}, {"member": "1 × (O²⁻ added on the polarisation's positive face and O²⁻ taken off on its negative one)", "note": "A film that we count as having left this phase is 0.18 J/m² lower in r²SCAN+rVV10. Its faces have over 11 μC/cm² of uncancelled charge. Any faces with which it leaves its phase are passed over, so its faces needn't be those that it has at other thicknesses. The bare film that its change counts from is only metastable, 0.35 J/m² over one that has left the phase, in r²SCAN+rVV10. It seems to have split into two opposed polar domains, so no shift is given."}, {"member": "2 × (F⁻ added on the polarisation's positive face and O replaced by F on its negative one)", "note": "A film that we count as having left this phase is 0.10 J/m² lower in r²SCAN+rVV10. Its faces have over 11 μC/cm² of uncancelled charge. The bare film that its change counts from lies on another cut of the crystal, so that change includes rearranging the film from one cut to the other. The bare film that its change counts from is only metastable, 0.35 J/m² over one that has left the phase, in r²SCAN+rVV10. It seems to have split into two opposed polar domains, so no shift is given."}, {"member": "2 × (OH⁻ added on the polarisation's positive face and H⁺ added on its negative one)", "note": "A film that we count as having left this phase is 0.06 J/m² lower in r²SCAN+rVV10. Its faces have over 11 μC/cm² of uncancelled charge. The bare film that its change counts from is only metastable, 0.35 J/m² over one that has left the phase, in r²SCAN+rVV10. It seems to have split into two opposed polar domains, so no shift is given."}]}, {"quantity": "the film's energy over the compound's usual crystal, against free HF and H2O at 0 K, in meV per cation", "methods_and_checks": ["Single points, in VASP unless another code is named, on r²SCAN+rVV10 structures that the learned potential PET-MAD searched, at 0 K with static nuclei. One-shot HSE06 is HSE06's energy and levels on r²SCAN+rVV10's orbitals, without self-consistency. It hasn't been checked against measurements. A search with twice the effort, from another seed, found a lower form, by over 0.02 J/m², in 3 of 34 films with an ending or moved ions that keep their phase. The largest gain was 0.09 J/m², or 8% of their mean surface energy. The records give the forms so found, but a film with no such start may have missed as much."], "members": [{"member": "1 × (F⁻ added on the polarisation's positive face and O replaced by F on its negative one)", "note": "The bare film that its change counts from is only metastable, 0.35 J/m² over one that has left the phase, in r²SCAN+rVV10.", "r²SCAN+rVV10": 384.7, "r²SCAN": 331.3, "PBEsol": 316.0, "LDA": 357.6, "one-shot HSE06": 316.6, "HSE06": 316.2}, {"member": "2 × (F⁻ added on the polarisation's positive face and O replaced by F on its negative one)", "note": "A film that we count as having left this phase is 0.10 J/m² lower in r²SCAN+rVV10. Its faces have over 11 μC/cm² of uncancelled charge. The bare film that its change counts from lies on another cut of the crystal, so that change includes rearranging the film from one cut to the other. The bare film that its change counts from is only metastable, 0.35 J/m² over one that has left the phase, in r²SCAN+rVV10. It seems to have split into two opposed polar domains, so no shift is given.", "r²SCAN+rVV10": 273.3, "r²SCAN": 234.8, "PBEsol": 237.8, "LDA": 248.5, "one-shot HSE06": 248.4, "HSE06": 247.6}], "agreement": {"margin": 3.0, "all methods": {"on_each_member's_sign": {"agree": 2, "disagree": 0}, "on_each_pair's_order": {"agree": 1, "disagree": 0}}, "r²SCAN against r²SCAN+rVV10": {"on_each_member's_sign": {"agree": 2, "disagree": 0}, "on_each_pair's_order": {"agree": 1, "disagree": 0}, "mean_difference": -45.9, "mean_absolute_difference_as_percent_of_the_mean_size": 14.0, "mean_absolute_difference_in_changes_between_members_as_percent_of_their_mean_size": 13.4}, "PBEsol against r²SCAN+rVV10": {"on_each_member's_sign": {"agree": 2, "disagree": 0}, "on_each_pair's_order": {"agree": 1, "disagree": 0}, "mean_difference": -52.1, "mean_absolute_difference_as_percent_of_the_mean_size": 15.8, "mean_absolute_difference_in_changes_between_members_as_percent_of_their_mean_size": 29.8}, "LDA against r²SCAN+rVV10": {"on_each_member's_sign": {"agree": 2, "disagree": 0}, "on_each_pair's_order": {"agree": 1, "disagree": 0}, "mean_difference": -25.9, "mean_absolute_difference_as_percent_of_the_mean_size": 7.9, "mean_absolute_difference_in_changes_between_members_as_percent_of_their_mean_size": 2.1}, "one-shot HSE06 against r²SCAN+rVV10": {"on_each_member's_sign": {"agree": 2, "disagree": 0}, "on_each_pair's_order": {"agree": 1, "disagree": 0}, "mean_difference": -46.5, "mean_absolute_difference_as_percent_of_the_mean_size": 14.1, "mean_absolute_difference_in_changes_between_members_as_percent_of_their_mean_size": 38.8}, "HSE06 against r²SCAN+rVV10": {"on_each_member's_sign": {"agree": 2, "disagree": 0}, "on_each_pair's_order": {"agree": 1, "disagree": 0}, "mean_difference": -47.1, "mean_absolute_difference_as_percent_of_the_mean_size": 14.3, "mean_absolute_difference_in_changes_between_members_as_percent_of_their_mean_size": 38.4}}}, {"quantity": "the energy of the change from the bare film, against free HF and H2O at 0 K, in eV for each pair of charges", "methods_and_checks": ["Single points, in VASP unless another code is named, on r²SCAN+rVV10 structures that the learned potential PET-MAD searched, at 0 K with static nuclei. One-shot HSE06 is HSE06's energy and levels on r²SCAN+rVV10's orbitals, without self-consistency. It hasn't been checked against measurements. A search with twice the effort, from another seed, found a lower form, by over 0.02 J/m², in 3 of 34 films with an ending or moved ions that keep their phase. The largest gain was 0.09 J/m², or 8% of their mean surface energy. The records give the forms so found, but a film with no such start may have missed as much."], "members": [{"member": "1 × (F⁻ added on the polarisation's positive face and O replaced by F on its negative one)", "note": "The bare film that its change counts from is only metastable, 0.35 J/m² over one that has left the phase, in r²SCAN+rVV10.", "r²SCAN+rVV10": -3.985, "r²SCAN": -3.89, "PBEsol": -3.558, "LDA": -3.757, "one-shot HSE06": -3.645, "HSE06": -3.637}, {"member": "2 × (F⁻ added on the polarisation's positive face and O replaced by F on its negative one)", "note": "A film that we count as having left this phase is 0.10 J/m² lower in r²SCAN+rVV10. Its faces have over 11 μC/cm² of uncancelled charge. The bare film that its change counts from lies on another cut of the crystal, so that change includes rearranging the film from one cut to the other. The bare film that its change counts from is only metastable, 0.35 J/m² over one that has left the phase, in r²SCAN+rVV10. It seems to have split into two opposed polar domains, so no shift is given.", "r²SCAN+rVV10": -2.883, "r²SCAN": -2.717, "PBEsol": -2.404, "LDA": -2.752, "one-shot HSE06": -2.368, "HSE06": -2.367}], "agreement": {"margin": 0.03, "all methods": {"on_each_member's_sign": {"agree": 2, "disagree": 0}, "on_each_pair's_order": {"agree": 1, "disagree": 0}}, "r²SCAN against r²SCAN+rVV10": {"on_each_member's_sign": {"agree": 2, "disagree": 0}, "on_each_pair's_order": {"agree": 1, "disagree": 0}, "mean_difference": 0.13, "mean_absolute_difference_as_percent_of_the_mean_size": 3.8, "mean_absolute_difference_in_changes_between_members_as_percent_of_their_mean_size": 6.4}, "PBEsol against r²SCAN+rVV10": {"on_each_member's_sign": {"agree": 2, "disagree": 0}, "on_each_pair's_order": {"agree": 1, "disagree": 0}, "mean_difference": 0.453, "mean_absolute_difference_as_percent_of_the_mean_size": 13.2, "mean_absolute_difference_in_changes_between_members_as_percent_of_their_mean_size": 4.7}, "LDA against r²SCAN+rVV10": {"on_each_member's_sign": {"agree": 2, "disagree": 0}, "on_each_pair's_order": {"agree": 1, "disagree": 0}, "mean_difference": 0.179, "mean_absolute_difference_as_percent_of_the_mean_size": 5.2, "mean_absolute_difference_in_changes_between_members_as_percent_of_their_mean_size": 8.8}, "one-shot HSE06 against r²SCAN+rVV10": {"on_each_member's_sign": {"agree": 2, "disagree": 0}, "on_each_pair's_order": {"agree": 1, "disagree": 0}, "mean_difference": 0.427, "mean_absolute_difference_as_percent_of_the_mean_size": 12.4, "mean_absolute_difference_in_changes_between_members_as_percent_of_their_mean_size": 15.9}, "HSE06 against r²SCAN+rVV10": {"on_each_member's_sign": {"agree": 2, "disagree": 0}, "on_each_pair's_order": {"agree": 1, "disagree": 0}, "mean_difference": 0.432, "mean_absolute_difference_as_percent_of_the_mean_size": 12.6, "mean_absolute_difference_in_changes_between_members_as_percent_of_their_mean_size": 15.2}}}, {"quantity": "the film's energy over the compound's usual crystal, against free H2O at 0 K, in meV per cation", "methods_and_checks": ["Single points, in VASP unless another code is named, on r²SCAN+rVV10 structures that the learned potential PET-MAD searched, at 0 K with static nuclei. One-shot HSE06 is HSE06's energy and levels on r²SCAN+rVV10's orbitals, without self-consistency. It hasn't been checked against measurements. A search with twice the effort, from another seed, found a lower form, by over 0.02 J/m², in 3 of 34 films with an ending or moved ions that keep their phase. The largest gain was 0.09 J/m², or 8% of their mean surface energy. The records give the forms so found, but a film with no such start may have missed as much."], "members": [{"member": "1 × (OH⁻ added on the polarisation's positive face and H⁺ added on its negative one)", "note": "The bare film that its change counts from is only metastable, 0.35 J/m² over one that has left the phase, in r²SCAN+rVV10.", "r²SCAN+rVV10": 446.7, "r²SCAN": 397.9, "PBEsol": 373.5, "LDA": 408.2, "one-shot HSE06": 382.4, "HSE06": 382.1}, {"member": "2 × (OH⁻ added on the polarisation's positive face and H⁺ added on its negative one)", "note": "A film that we count as having left this phase is 0.06 J/m² lower in r²SCAN+rVV10. Its faces have over 11 μC/cm² of uncancelled charge. The bare film that its change counts from is only metastable, 0.35 J/m² over one that has left the phase, in r²SCAN+rVV10. It seems to have split into two opposed polar domains, so no shift is given.", "r²SCAN+rVV10": 388.5, "r²SCAN": 364.0, "PBEsol": 336.1, "LDA": 329.1, "one-shot HSE06": 377.0, "HSE06": 376.8}], "agreement": {"margin": 3.0, "all methods": {"on_each_member's_sign": {"agree": 2, "disagree": 0}, "on_each_pair's_order": {"agree": 1, "disagree": 0}}, "r²SCAN against r²SCAN+rVV10": {"on_each_member's_sign": {"agree": 2, "disagree": 0}, "on_each_pair's_order": {"agree": 1, "disagree": 0}, "mean_difference": -36.7, "mean_absolute_difference_as_percent_of_the_mean_size": 8.8, "mean_absolute_difference_in_changes_between_members_as_percent_of_their_mean_size": 41.8}, "PBEsol against r²SCAN+rVV10": {"on_each_member's_sign": {"agree": 2, "disagree": 0}, "on_each_pair's_order": {"agree": 1, "disagree": 0}, "mean_difference": -62.8, "mean_absolute_difference_as_percent_of_the_mean_size": 15.0, "mean_absolute_difference_in_changes_between_members_as_percent_of_their_mean_size": 35.7}, "LDA against r²SCAN+rVV10": {"on_each_member's_sign": {"agree": 2, "disagree": 0}, "on_each_pair's_order": {"agree": 1, "disagree": 0}, "mean_difference": -48.9, "mean_absolute_difference_as_percent_of_the_mean_size": 11.7, "mean_absolute_difference_in_changes_between_members_as_percent_of_their_mean_size": 35.9}, "one-shot HSE06 against r²SCAN+rVV10": {"on_each_member's_sign": {"agree": 2, "disagree": 0}, "on_each_pair's_order": {"agree": 1, "disagree": 0}, "mean_difference": -37.9, "mean_absolute_difference_as_percent_of_the_mean_size": 9.1, "mean_absolute_difference_in_changes_between_members_as_percent_of_their_mean_size": 90.7}, "HSE06 against r²SCAN+rVV10": {"on_each_member's_sign": {"agree": 2, "disagree": 0}, "on_each_pair's_order": {"agree": 1, "disagree": 0}, "mean_difference": -38.1, "mean_absolute_difference_as_percent_of_the_mean_size": 9.1, "mean_absolute_difference_in_changes_between_members_as_percent_of_their_mean_size": 90.9}}}, {"quantity": "the energy of the change from the bare film, against free H2O at 0 K, in eV for each pair of charges", "methods_and_checks": ["Single points, in VASP unless another code is named, on r²SCAN+rVV10 structures that the learned potential PET-MAD searched, at 0 K with static nuclei. One-shot HSE06 is HSE06's energy and levels on r²SCAN+rVV10's orbitals, without self-consistency. It hasn't been checked against measurements. A search with twice the effort, from another seed, found a lower form, by over 0.02 J/m², in 3 of 34 films with an ending or moved ions that keep their phase. The largest gain was 0.09 J/m², or 8% of their mean surface energy. The records give the forms so found, but a film with no such start may have missed as much."], "members": [{"member": "1 × (OH⁻ added on the polarisation's positive face and H⁺ added on its negative one)", "note": "The bare film that its change counts from is only metastable, 0.35 J/m² over one that has left the phase, in r²SCAN+rVV10.", "r²SCAN+rVV10": -2.992, "r²SCAN": -2.823, "PBEsol": -2.638, "LDA": -2.949, "one-shot HSE06": -2.592, "HSE06": -2.582}, {"member": "2 × (OH⁻ added on the polarisation's positive face and H⁺ added on its negative one)", "note": "A film that we count as having left this phase is 0.06 J/m² lower in r²SCAN+rVV10. Its faces have over 11 μC/cm² of uncancelled charge. The bare film that its change counts from is only metastable, 0.35 J/m² over one that has left the phase, in r²SCAN+rVV10. It seems to have split into two opposed polar domains, so no shift is given.", "r²SCAN+rVV10": -1.962, "r²SCAN": -1.683, "PBEsol": -1.618, "LDA": -2.107, "one-shot HSE06": -1.339, "HSE06": -1.334}], "agreement": {"margin": 0.03, "all methods": {"on_each_member's_sign": {"agree": 2, "disagree": 0}, "on_each_pair's_order": {"agree": 1, "disagree": 0}}, "r²SCAN against r²SCAN+rVV10": {"on_each_member's_sign": {"agree": 2, "disagree": 0}, "on_each_pair's_order": {"agree": 1, "disagree": 0}, "mean_difference": 0.224, "mean_absolute_difference_as_percent_of_the_mean_size": 9.0, "mean_absolute_difference_in_changes_between_members_as_percent_of_their_mean_size": 10.7}, "PBEsol against r²SCAN+rVV10": {"on_each_member's_sign": {"agree": 2, "disagree": 0}, "on_each_pair's_order": {"agree": 1, "disagree": 0}, "mean_difference": 0.349, "mean_absolute_difference_as_percent_of_the_mean_size": 14.1, "mean_absolute_difference_in_changes_between_members_as_percent_of_their_mean_size": 1.0}, "LDA against r²SCAN+rVV10": {"on_each_member's_sign": {"agree": 2, "disagree": 0}, "on_each_pair's_order": {"agree": 1, "disagree": 0}, "mean_difference": -0.051, "mean_absolute_difference_as_percent_of_the_mean_size": 3.8, "mean_absolute_difference_in_changes_between_members_as_percent_of_their_mean_size": 18.3}, "one-shot HSE06 against r²SCAN+rVV10": {"on_each_member's_sign": {"agree": 2, "disagree": 0}, "on_each_pair's_order": {"agree": 1, "disagree": 0}, "mean_difference": 0.511, "mean_absolute_difference_as_percent_of_the_mean_size": 20.6, "mean_absolute_difference_in_changes_between_members_as_percent_of_their_mean_size": 21.7}, "HSE06 against r²SCAN+rVV10": {"on_each_member's_sign": {"agree": 2, "disagree": 0}, "on_each_pair's_order": {"agree": 1, "disagree": 0}, "mean_difference": 0.519, "mean_absolute_difference_as_percent_of_the_mean_size": 21.0, "mean_absolute_difference_in_changes_between_members_as_percent_of_their_mean_size": 21.2}}}]}